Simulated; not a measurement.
{"formula": "Sr2BiGaTe5", "space_group": "Cmc2_1", "property": "effective masses", "method": {"name": "r²SCAN+rVV10 without spin–orbit coupling or phonons, as the bare bands' conductivity masses, averaged over each edge's carriers at 300 K", "program": "The DFT code and BoltzTraP2 26.3.1", "known_error": "Without spin–orbit coupling, masses in compounds of Tl, Pb, Bi, Po or At can be far off, and in our tests on two lead chalcogenides were about four times the measured ones or more."}, "notes": ["A carrier's mass is the harmonic mean over directions.", "The distance to the next band is the least at one k-point, among the states within 0.1 eV of the edge.", "Spin–orbit coupling on its heavy atoms can change the masses markedly.", "Coordinates of k are in the reciprocal axes of the conventional cell.", "The remaining notes are on the crystal's structure and ground state.", "The ground state's two gaps alone don't show whether spin–orbit coupling has inverted the bands.", "Without spin–orbit coupling, the gap in r²SCAN+rVV10 of a compound of Pb, Bi or Po can be far wider than the real one, as it is in PbTe and Bi₂Te₃.", "With spin–orbit coupling a gap in r²SCAN+rVV10 is usually too narrow, unless the bands are inverted, so it needn't be nearer the real one than the gap without."], "values": {"electron_mass_mₑ": 0.2, "electron_masses_by_direction_mₑ": {"along a": 0.12, "along c": 0.22, "along b": 0.44}, "electron_density_of_states_mass_mₑ": 0.21, "effective_density_of_conduction_states_at_300_K_per_cm3": 2.4e+18, "conduction_bottom_at": "Γ", "distance_to_the_next_conduction_band_eV": 0.66, "hole_mass_mₑ": 0.56, "hole_masses_by_direction_mₑ": {"along a": 0.37, "along c": 0.4, "along b": 8.5}, "hole_density_of_states_mass_mₑ": 1.4, "effective_density_of_valence_states_at_300_K_per_cm3": 4.2e+19, "valence_top_at": "near k = (0.2, 1, 0)", "distance_to_the_next_valence_band_eV": 0.21}, "structure": {"cell": {"a": 4.391, "b": 19.922, "c": 13.756}, "sites": [["Sr", "4a", 0, 0.1132, 0], ["Sr", "4a", 0, 0.1246, 0.3605], ["Bi", "4a", 0, 0.2079, 0.656], ["Ga", "4a", 0, 0.4403, 0.253], ["Te", "4a", 0, 0.0409, 0.6427], ["Te", "4a", 0, 0.2849, 1.0008], ["Te", "4a", 0, 0.3149, 0.3212], ["Te", "4a", 0, 0.3567, 0.6786], ["Te", "4a", 0, 0.4957, 0.9163]], "relaxed_in": "r²SCAN+rVV10", "starting_structure": "a calculated one from the Alexandria database"}, "ground_state": {"method": "r²SCAN+rVV10", "program": "dft", "energy_above_hull_meV_per_atom": 14, "magnetic_order": "none"}, "run_times": {"this_property": ["r²SCAN+rVV10 single point with band energies, 7 runs (18 atoms, 80 k-points): from 26 s (bands at 1 k-point) to 2.0 min (bands at 320 k-points) on 16 vCPUs (AMD EPYC), summing to 8.8 min.", "BoltzTraP2, band interpolation and Boltzmann transport (18 atoms, 8 bands, 691 irreducible k-points): 16 s on 4 vCPUs (AMD EPYC).", "Together these used 2.4 vCPU-hours."]}}